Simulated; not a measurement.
{"what": "Modifying a surface, as before an etch: added Cl, on bare Au(111)", "coverage": "1 Cl atom in the cell, which is 1.1 per nm², or 1/12 for each (1×1) cell of the unreconstructed face", "series": "The coverage changes, through 1, 3, 4, 6, 9, 12 and 18 in the cell.", "method": "Plane-wave PAW DFT in our DFT code, with a smooth cutoff centred on 570 eV, a shifted 4×4 mesh, a dipole correction, and Gaussian smearing of 0.2 eV, extrapolated to zero. Slabs and gases were relaxed in r²SCAN+rVV10. RPBE and rev-vdW-DF2 are single points on the r²SCAN+rVV10 structures and lattice, and of those only rev-vdW-DF2 has dispersion. The cell keeps the untreated lattice, so a modified layer can be strained. Energies have no zero-point, thermal or spin–orbit terms, and none is a barrier. Each slab's energy had a search for lower electronic states, spin-polarised ones included. Each gas is the lowest of a few shapes, in each functional's own lowest spin, which needn't be the measured ground state.", "starting_surface": "Au₆₀, over 87.4 Å². The slab was cut from the bulk crystal, with 5 atomic layers. The lowest 2 are held at the bulk's places. It lacks any reconstruction that needs a larger cell or another number of atoms, which the real clean face can have.", "search": "Basin hopping with short anneals, on the learned potentials PET-MAD-XS and PET-MAD-S (1.6), which have no spin, tried 8,447 structures, with the added atoms on the surface, in its bonds and beneath it. The lowest structures with other added elements were also tried here, first on a learned potential. The surface's own atoms could move, but none was added or lost. A structure didn't count if a molecule had come off, if two like added atoms had bonded, if one lay among the held atoms, or if it stood over 6 Å above the starting top. DFT calculated 6 of them and relaxed 5, with PET-MAD-S choosing the optimiser's steps. DFT ranked them without spin, apart from the few that had a search for lower states. The lowest in this cell needn't be the real surface's form, nor one that it can reach.", "known_errors": "This kind's check against measurements passed for structures, and missed for energies and levels. In r²SCAN+rVV10, 25 bond lengths of adatoms on metals, Si and Ge were off by a mean 1.3% (0.03 Å), and the commonest site was right in all 30 layers, though for I on Ni(100) the lowest structure was a rebuilt one, and not the measured overlayer. It overbound H, O, Cl and I on metals by a mean 12% of the bond to the free atom (0.41 eV in 14 cases, against a mark of 8%), and by 28% in the four with a halogen. On those 14, rev-vdW-DF2 erred by 12% and RPBE by 5%. They take the lowest calculated coverage, which can be below the measured one. In r²SCAN+rVV10, eight changes of a work function, ionisation energy or electron affinity were off by a mean 38% (0.51 eV, against a mark of 25%), and 11 of 12 measured signs were right. The largest error was 87% (2.6 eV), for O on diamond, where the search found a rebuilt layer that the real surface needn't have. Against nine measured enthalpies of reactions among main-group gases, the bare electronic energies were off by a mean 2% (0.16 eV) in r²SCAN+rVV10, 8% in RPBE, 5% in rev-vdW-DF2 and 2% in HSE06. Against four of tungsten's fluorides, which also lack spin–orbit coupling, r²SCAN+rVV10 overbound by a mean 7% (0.9 eV). Removal energies haven't been checked against measurements, and aren't etch rates. They can jump by several eV between coverages, with how well the hole heals. Of about 1,600 whose remaining atoms another calculation also reached, a fifth were over 10% lower with the rest in its lowest known form. RPBE's removal energies can be far below the others'. In one test each on Si, TiN and HfO₂, relaxing the slabs in RPBE at its own volume raised them by 1, 5 and 19% (up to 0.65 eV), which closed under a fifth of that difference. A second search, twice as hard and from another seed, ended over 0.05 eV a cell above or below the first in 3 of 78 plain overlayers, and in 33 of 76 rebuilt layers. Those 33 differed by a median 3% of the mean reaction energy (0.04 eV), and four by over 10%. On the same structures and one k-point, VASP differed from our DFT code by a mean 0.7% in both 173 reaction energies (0.01 eV) and 100 removal energies (0.03 eV).", "lowest_structure_in_r²SCAN+rVV10": "The added atoms lie on the surface, and break none of its back bonds.", "reaction_energies_eV (negative is downhill)": [{"reaction": "1/2 Cl₂(g) → Cl(surface)", "mean_from_the_starting_surface": {"r²SCAN+rVV10": -1.34, "RPBE": -0.55, "rev-vdW-DF2": -1.05}, "methods_on_its_sign": "they agree"}, {"reaction": "Cl(g) → Cl(surface)", "mean_from_the_starting_surface": {"r²SCAN+rVV10": -2.65, "RPBE": -1.84, "rev-vdW-DF2": -2.46}, "methods_on_its_sign": "they agree"}, {"reaction": "HCl(g) → Cl(surface) + 1/2 H₂(g)", "mean_from_the_starting_surface": {"r²SCAN+rVV10": -0.38, "RPBE": 0.36, "rev-vdW-DF2": -0.19}, "methods_on_its_sign": "they disagree, though the two with dispersion agree"}], "taking_off_an_atom": {"about": "The energy to take one atom of the surface into the gas, alone or with ligands from within 5 Å. PET-MAD-S ranked up to 12 unlike atoms that have enough within that reach, mostly with only their own and the nearest others, and DFT relaxed what the easiest of those left behind. That had no further search, so each value is an upper bound on its reaction's energy in this cell. A lone atom was taken from a modified site. Bonds and moves are net changes, since a like atom can drop into the hole. Only these products were tried.", "from_this_surface": [{"leaves_as": "Au(g)", "its_unpaired_electrons_in_r²SCAN+rVV10": 1, "energy_eV": {"r²SCAN+rVV10": 4.27, "RPBE": 2.65, "rev-vdW-DF2": 3.75}, "methods_on_the_sign": "they agree", "bonds_cut": {"Au–Au": 7, "Au–Cl": 1}, "atoms_tried": 1, "largest_move_of_the_rest_Å": 0.28}, {"leaves_as": "AuCl(g)", "its_unpaired_electrons_in_r²SCAN+rVV10": 0, "energy_eV": {"r²SCAN+rVV10": 4.15, "RPBE": 2.05, "rev-vdW-DF2": 3.48}, "methods_on_the_sign": "they agree", "bonds_cut": {"Au–Au": 7, "Au–Cl": 2}, "its_ligands": "It had 1 of its 1 ligand already.", "atoms_tried": 3, "largest_move_of_the_rest_Å": 0.16}], "from_the_starting_surface": [{"leaves_as": "Au(g)", "its_unpaired_electrons_in_r²SCAN+rVV10": 1, "energy_eV": {"r²SCAN+rVV10": 4.62, "RPBE": 3.02, "rev-vdW-DF2": 4.09}, "methods_on_the_sign": "they agree", "bonds_cut": {"Au–Au": 9}, "atoms_tried": 1, "largest_move_of_the_rest_Å": 0.1}]}, "the_modified_layer": {"about": "All in r²SCAN+rVV10, as means over each group. For the surface's own atoms, two numbers are the values before and after the modification. Bonds are judged by distance. A back bond joins two of the starting surface's atoms, other than H and terminal groups, and counts as broken once it's 25% longer or another atom has gone into it. ICOHP (more negative for a stronger covalent bond, and not a bond energy) and the bond order ICOBI come from our DFT code's own, still provisional projection, and compare only between bonds of the same elements. Bader's charges are left out where their basins are in doubt. Löwdin's depend on the projection, and show only trends.", "added_atoms": [{"atoms": "1 Cl, bonded to 3 Au, in an fcc hollow", "height_over_those_Å": 1.88, "Bader_charge_e": -0.43, "Löwdin_charge_e": -0.46, "Cl–Au": {"length_Å": 2.633, "ICOHP_eV": -0.96, "ICOBI": 0.16}}], "lowest_and_highest_added_atom_over_the_starting_top_Å": [1.87, 1.87], "mean_distance_to_the_nearest_like_added_atom_Å": {"Cl": 10.04}, "the_surface's_atoms": [{"atoms": "3 Au, bonded to 1 Cl of the added atoms", "rise_Å": -0.01, "Bader_charge_e": [-0.04, 0.08], "change_of_Löwdin_charge_e": 0.13, "back_bonds_an_atom": {"before": 9.0, "kept": 9.0}, "kept_back_bonds": {"to": "Au", "length_Å": [2.907, 2.948], "ICOHP_eV": [-0.68, -0.63], "ICOBI": [0.107, 0.1]}}], "broken_back_bonds_in_the_cell": 0}, "levels_eV": {"work_function_before_and_after": {"r²SCAN+rVV10": [5.27, 5.44], "RPBE": [4.99, 5.17], "rev-vdW-DF2": [5.44, 5.58]}, "its_change": {"r²SCAN+rVV10": 0.17, "RPBE": 0.17, "rev-vdW-DF2": 0.14}}, "other_structures": {"others_that_r²SCAN+rVV10_relaxed_to_within_0.01_to_0.2_eV_a_cell": 2, "some_with_other_sites_or_bonds (which needn't be the next lowest)": [{"r²SCAN+rVV10_energy_above_this_one_eV_a_cell": 0.06, "added_atoms": "1 Cl bonded to 3 Au, in an hcp hollow. Broken bonds of the surface's own: 0."}, {"r²SCAN+rVV10_energy_above_this_one_eV_a_cell": 0.12, "added_atoms": "1 Cl bonded to 3 Au. Broken bonds of the surface's own: 12. New ones: 12."}]}, "structure": {"about": "Relaxed in r²SCAN+rVV10, in Cartesian Å, and without its 36 deepest atoms.", "cell": [[10.044, 0.0, 0.0], [-5.022, 8.698, 0.0], [0.0, 0.0, 29.0]], "added": ["Cl 5.00 8.67 13.34"], "others": ["Au 1.62 5.75 11.49", "Au 4.17 4.28 11.49", "Au -0.85 4.38 11.49", "Au 4.22 1.46 11.49", "Au -0.80 7.21 11.49", "Au 6.64 2.91 11.49", "Au 4.09 7.08 11.47", "Au -3.19 8.68 11.47", "Au 9.11 1.58 11.46", "Au 1.68 2.91 11.44", "Au 6.70 5.76 11.44", "Au 1.63 8.68 11.44", "Au 3.35 8.68 9.12", "Au 5.84 7.25 9.12", "Au 0.82 1.42 9.12", "Au 3.34 5.79 9.10", "Au 8.36 2.88 9.10", "Au -1.69 8.68 9.10", "Au 0.82 4.33 9.06", "Au 3.34 2.87 9.06", "Au -1.68 5.79 9.06", "Au 5.85 1.44 9.06", "Au 5.84 4.34 9.06", "Au 0.83 7.23 9.06"]}, "run_times": ["r²SCAN+rVV10 relaxation of the starting surface in our DFT code, with other functionals' single points (60 atoms): 2,122 s on 16 vCPUs (Intel Xeon).", "r²SCAN+rVV10 relaxations of a gas in our DFT code, with other functionals' single points, 6 runs (1 to 2 atoms): 29 to 430 s each on 8 vCPUs (AMD EPYC, AMD EPYC 9755).", "relaxations with the treatment undone, on the learned potential PET-MAD-S (1.6): 22 s on 32 vCPUs (AMD EPYC 9755).", "r²SCAN+rVV10 relaxations of the surfaces that products leave behind, in our DFT code, with other functionals' single points, 2 runs (59 to 60 atoms): 1,053 to 2,289 s each on 32 vCPUs (AMD EPYC).", "basin hopping on the learned potentials PET-MAD-XS and PET-MAD-S (1.6), 2 runs (61 atoms): 639 to 755 s each on 16 vCPUs (AMD EPYC, Intel Xeon).", "r²SCAN+rVV10 relaxations of a coverage's candidates in our DFT code, with other functionals' single points (61 atoms): 4,175 s on 32 vCPUs (Intel Xeon).", "relaxations with a learned potential, and not DFT (61 atoms): 1 s on one shared H100."]}